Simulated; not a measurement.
{"series": "The ions of Si(NMe2)2X2, in the gas", "what_changes": "the ligand X", "about": "These values are gathered from the members' own records, and the series may have further members that aren't given here. A pair of members is compared in the methods that have both. The methods disagree on it if two put it in opposite orders, each by more than any stated margin, and it's otherwise too close to tell if one is within that margin. Signs are counted likewise. A percentage is null where the mean size is within the margin. Agreement between methods doesn't show that they're right.", "quantities": [{"quantity": "the vertical ionisation energy, in eV", "methods_and_checks": ["Single points in PySCF, in a triple-zeta basis with diffuse functions (quadruple zeta for CCSD(T)), on ωB97X-D3(BJ) structures, with a shared spin–orbit shift and, unless the value is vertical, zero-point energy. A member may never have been made. The check that follows covers only the members that are marked as within it. On 58 measured vertical ionisation energies of main-group molecules (all closed-shell, and mostly halides, hydrides and organics), ωB97M-V is off by a mean of 0.14 eV (1.3%), which passes the limit of 3% that was set beforehand, as do its trends."], "members": [{"member": "SiH2(NMe2)2 (X = H)", "ωB97M-V": 8.29, "PBE0-D3(BJ)": 7.91, "r²SCAN-D4": 7.65, "B2GP-PLYP-D3(BJ)": 8.28, "CCSD(T)": 8.37}, {"member": "SiMe2(NMe2)2 (X = Me)", "ωB97M-V": 7.98, "PBE0-D3(BJ)": 7.57, "r²SCAN-D4": 7.3, "B2GP-PLYP-D3(BJ)": 7.97, "CCSD(T)": 8.07}, {"member": "SiCl2(NMe2)2 (X = Cl)", "ωB97M-V": 8.8, "PBE0-D3(BJ)": 8.44, "r²SCAN-D4": 8.15, "B2GP-PLYP-D3(BJ)": 8.79, "CCSD(T)": 8.89}], "agreement": {"margin": 0.05, "all methods": {"on_each_member's_sign": {"agree": 3, "disagree": 0}, "on_each_pair's_order": {"agree": 3, "disagree": 0}}, "PBE0-D3(BJ) against ωB97M-V": {"on_each_member's_sign": {"agree": 3, "disagree": 0}, "on_each_pair's_order": {"agree": 3, "disagree": 0}, "mean_difference": -0.383, "mean_absolute_difference_as_percent_of_the_mean_size": 4.6, "mean_absolute_difference_in_changes_between_members_as_percent_of_their_mean_size": 6.1}, "r²SCAN-D4 against ωB97M-V": {"on_each_member's_sign": {"agree": 3, "disagree": 0}, "on_each_pair's_order": {"agree": 3, "disagree": 0}, "mean_difference": -0.657, "mean_absolute_difference_as_percent_of_the_mean_size": 7.9, "mean_absolute_difference_in_changes_between_members_as_percent_of_their_mean_size": 4.9}, "B2GP-PLYP-D3(BJ) against ωB97M-V": {"on_each_member's_sign": {"agree": 3, "disagree": 0}, "on_each_pair's_order": {"agree": 3, "disagree": 0}, "mean_difference": -0.01, "mean_absolute_difference_as_percent_of_the_mean_size": 0.1, "mean_absolute_difference_in_changes_between_members_as_percent_of_their_mean_size": 0.0}, "CCSD(T) against ωB97M-V": {"on_each_member's_sign": {"agree": 3, "disagree": 0}, "on_each_pair's_order": {"agree": 3, "disagree": 0}, "mean_difference": 0.0867, "mean_absolute_difference_as_percent_of_the_mean_size": 1.0, "mean_absolute_difference_in_changes_between_members_as_percent_of_their_mean_size": 1.2}}}, {"quantity": "the adiabatic ionisation energy, in eV", "methods_and_checks": ["Single points in PySCF, in a triple-zeta basis with diffuse functions (quadruple zeta for CCSD(T)), on ωB97X-D3(BJ) structures, with a shared spin–orbit shift and, unless the value is vertical, zero-point energy. A member may never have been made. Each ion has the lowest form that any start reached. Other isomers weren't searched for, and may lie lower. The check that follows covers only the members that are marked as within it. On 34 measured adiabatic ionisation energies of main-group molecules (mostly small hydrides, halides and alkyls, and none of Ga, In, Sn or Zn), ωB97M-V is off by a mean of 0.16 eV (1.6%), which passes the limit of 3% that was set beforehand, as do its trends."], "members": [{"member": "SiH2(NMe2)2 (X = H)", "ωB97M-V": 7.69, "PBE0-D3(BJ)": 7.39, "r²SCAN-D4": 7.18, "B2GP-PLYP-D3(BJ)": 7.53, "CCSD(T)": 7.69}, {"member": "SiMe2(NMe2)2 (X = Me)", "ωB97M-V": 7.32, "PBE0-D3(BJ)": 7.01, "r²SCAN-D4": 6.81, "B2GP-PLYP-D3(BJ)": 7.18, "CCSD(T)": 7.35}, {"member": "SiCl2(NMe2)2 (X = Cl)", "ωB97M-V": 8.09, "PBE0-D3(BJ)": 7.77, "r²SCAN-D4": 7.55, "B2GP-PLYP-D3(BJ)": 7.94, "CCSD(T)": 8.09}], "agreement": {"margin": 0.05, "all methods": {"on_each_member's_sign": {"agree": 3, "disagree": 0}, "on_each_pair's_order": {"agree": 3, "disagree": 0}}, "PBE0-D3(BJ) against ωB97M-V": {"on_each_member's_sign": {"agree": 3, "disagree": 0}, "on_each_pair's_order": {"agree": 3, "disagree": 0}, "mean_difference": -0.31, "mean_absolute_difference_as_percent_of_the_mean_size": 4.0, "mean_absolute_difference_in_changes_between_members_as_percent_of_their_mean_size": 2.6}, "r²SCAN-D4 against ωB97M-V": {"on_each_member's_sign": {"agree": 3, "disagree": 0}, "on_each_pair's_order": {"agree": 3, "disagree": 0}, "mean_difference": -0.52, "mean_absolute_difference_as_percent_of_the_mean_size": 6.8, "mean_absolute_difference_in_changes_between_members_as_percent_of_their_mean_size": 3.9}, "B2GP-PLYP-D3(BJ) against ωB97M-V": {"on_each_member's_sign": {"agree": 3, "disagree": 0}, "on_each_pair's_order": {"agree": 3, "disagree": 0}, "mean_difference": -0.15, "mean_absolute_difference_as_percent_of_the_mean_size": 1.9, "mean_absolute_difference_in_changes_between_members_as_percent_of_their_mean_size": 2.6}, "CCSD(T) against ωB97M-V": {"on_each_member's_sign": {"agree": 3, "disagree": 0}, "on_each_pair's_order": {"agree": 3, "disagree": 0}, "mean_difference": 0.01, "mean_absolute_difference_as_percent_of_the_mean_size": 0.1, "mean_absolute_difference_in_changes_between_members_as_percent_of_their_mean_size": 3.9}}}, {"quantity": "the peak of the total cross section for ionisation by electrons, in Å²", "methods_and_checks": ["The binary-encounter-Bethe (BEB) model, on PySCF's Hartree–Fock orbitals with its threshold moved to DFT's ionisation energy, or on G₀W₀'s levels from ωB97X-D3(BJ). Both have core potentials beyond Ne. On 13 measured peak cross sections of main-group molecules (etchants, CO2 and halides of Si, Ga, Ge and Sn), BEB on Hartree–Fock's levels is off by a mean of 1.54 Å² (20.6%), and it misses the limits that were set beforehand (20% in values, 50% in their differences, and 85% of those with the right sign). On those 13, BEB on G₀W₀'s levels is off by 22.7%, and misses the limits too. On 7 more (alcohols, oxides of nitrogen and C2H2), which are too few to judge, the two are off by 12.5% and 20.6%, or 16.1% and 19.5% with a rough value for SiMe4."], "members": [{"member": "SiH2(NMe2)2 (X = H)", "BEB on Hartree–Fock's levels": 19.1, "BEB on G₀W₀'s levels": 21.2}, {"member": "SiMe2(NMe2)2 (X = Me)", "BEB on Hartree–Fock's levels": 24.3, "BEB on G₀W₀'s levels": 27.3}, {"member": "SiCl2(NMe2)2 (X = Cl)", "BEB on Hartree–Fock's levels": 23.9, "BEB on G₀W₀'s levels": 26.5}], "agreement": {"BEB on G₀W₀'s levels against BEB on Hartree–Fock's levels": {"on_each_member's_sign": {"agree": 3, "disagree": 0}, "on_each_pair's_order": {"agree": 3, "disagree": 0}, "mean_difference": 2.57, "mean_absolute_difference_as_percent_of_the_mean_size": 11.4, "mean_absolute_difference_in_changes_between_members_as_percent_of_their_mean_size": 17.3}}}, {"quantity": "the mean static electronic polarisability, in Å³", "methods_and_checks": ["ωB97M-V without its VV10 term, in PySCF, with all electrons in x2c-TZVPPall and diffuse functions. The polarisability is the electronic part alone, from the dipole in small static fields. The check that follows covers only the members that are marked as within it. On 16 measured polarisabilities (of hydrides, halides, three metallocenes and OsO4), ωB97M-V is off by a mean of 0.31 Å³ (3.6%), which passes the limit of 6% that was set beforehand, as do its trends."], "members": [{"member": "SiH2(NMe2)2 (X = H)", "ωB97M-V": 14.3}, {"member": "SiMe2(NMe2)2 (X = Me)", "ωB97M-V": 17.6}, {"member": "SiCl2(NMe2)2 (X = Cl)", "ωB97M-V": 17.5}]}]}